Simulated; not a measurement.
{"formula": "CsF", "space_group": "Fm-3m", "property": "the elastic constants, and the bulk, shear and Young's moduli, in HSE06+D3", "method": {"name": "small strains in HSE06, starting from the crystal as relaxed in HSE06+D3", "program": "dft", "run_in": "HSE06+D3", "as_run": ["The DFT code strained the relaxed crystal in HSE06+D3. Its stresses are corrected for a coarse k-mesh by runs of r²SCAN+rVV10."], "in_general": "The crystal is relaxed in HSE06, with D3 dispersion if its ground state is in HSE06+D3 or has layers, chains or molecules, and strained slightly along each independent direction, in its magnetic order. Each cell's atoms are relaxed on a coarse k-mesh, and r²SCAN's change of stress on a fine one corrects for that, except in magnetic, correlated or nearly gapless insulators. The moduli are Hill's means at 0 K. The DFT code relaxes the crystal and each strained cell's atoms, and gives the stresses. Our own scripts combine them and fit the constants."}, "notes": ["The DFT code strained the relaxed crystal in HSE06+D3. Its stresses are corrected for a coarse k-mesh by runs of r²SCAN+rVV10."], "values": {"bulk_modulus_in_HSE06+D3_in_GPa": 27, "shear_modulus_in_HSE06+D3_in_GPa": 11, "Young's_modulus_in_HSE06+D3_in_GPa": 29}, "structure": {"cell": {"a": 5.949}, "sites": [["Cs", "4a", 0, 0, 0], ["F", "4b", 0.5, 0.5, 0.5]], "relaxed_in": "HSE06+D3", "starting_structure": "a measured one from the Crystallography Open Database"}, "notes_on_the_results": {"notes": ["Elastic constants in GPa (atoms relaxed under strains of about 1%): C₁₁ = 54.2, C₁₂ = 13.4, C₄₄ = 7.1.", "A polycrystal, by Hill's mean: bulk modulus 27.0 GPa, shear modulus 11.1 GPa, Young's modulus 29.2 GPa, Poisson's ratio 0.32.", "Held at the hybrid's lattice and not its own, and with its atoms relaxed, r²SCAN+rVV10 gives a bulk modulus of 29.0 GPa and a shear modulus of 11.2 GPa."]}, "run_times": {"this_calculation": ["r²SCAN+rVV10 relaxation in a fixed cell for the elastic constants, 3 runs (2 atoms, 7×7×7 k-mesh, 1 step): 3 to 4 s each on 4 vCPUs (AMD EPYC), summing to 11 s.", "HSE06+D3 relaxation in a fixed cell for the elastic constants, 2 runs (2 atoms, 4×4×4 k-mesh, 1 step): 5 to 11 s each on 16 vCPUs (Intel Xeon).", "r²SCAN+rVV10 single point for the elastic constants, 4 runs (2 atoms): from 2 s to 6 s (both of those: 4×4×4 k-mesh) on 4 vCPUs, summing to 15 s.", "Together these used 6.0 vCPU-minutes."]}}